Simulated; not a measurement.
{"formula": "NbVPd4", "space_group": "C2/m", "property": "Bader charges", "method": {"name": "r²SCAN, with Bader's analysis of the density", "program": "our DFT code", "known_error": "In our tests on over 100 crystals, our DFT code's and VASP's mean charges of an element differed by 0.01 e in the median, and by about 0.3 e at most, in perchlorates, where our DFT code's match a calculation with all the electrons."}, "notes": ["A Bader charge is not an oxidation state: in a salt it's usually smaller, and in an alloy it also counts how the atoms share the space.", "Our own script averages the atoms' charges, and gives any maximum of the density on a bond between two like atoms of a non-metal or metalloid to those atoms.", "Electrons between the atoms, as in an electride, count as an atom's unless the density has a maximum there.", "The remaining notes are on the crystal's structure and ground state.", "r²SCAN can give a metal moments that are too large, or that the real one lacks, and can choose the wrong order."], "values": {"mean_charges_e": {"Nb": 1.36, "V": 1.13, "Pd": -0.62}, "mean_basin_volumes_Å3": {"Nb": 13.1, "V": 10.5, "Pd": 16.7}}, "structure": {"cell": {"a": 4.731, "b": 8.39, "c": 4.724, "beta": 105.27}, "sites": [["Nb", "2a", 0, 0, 0], ["V", "2d", 0, 0.5, 0.5], ["Pd", "4g", 0, 0.3373, 0], ["Pd", "4h", 0, 0.1639, 0.5]], "relaxed_in": "r²SCAN", "starting_structure": "a calculated one from the Alexandria database"}, "ground_state": {"method": "r²SCAN", "program": "our DFT code", "energy_above_hull_meV_per_atom": 14, "magnetic_order": "antiferromagnetic"}, "run_times": {"this_property": ["Our DFT code, r²SCAN single point with Bader charges (12 atoms, 486 k-points, spin-polarised): 72 s on 16 vCPUs (AMD EPYC)."]}}